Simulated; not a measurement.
{"material": "amorphous SiO₂/largely crystalline HfO₂ with an oxide layer of 75% Mo and 25% V", "family": "dipole layers between amorphous silica and largely crystalline hafnia", "design": {"dopant": "V", "codopant": "Mo", "share": 75}, "added_cations_1e14_per_cm2": {"Mo": 5.44, "V": 1.81}, "method": "Learned potentials made this structure. NEP89 quenched the two films, and PET-MAD relaxed them, and then, with every mass set to 25 u, melted the middle of the stack at 5000 K, held it at 3200 K for 4.5 ps, cooled it to 1400 K in 9 ps and then to 100 K, and relaxed it. r²SCAN at 500 eV (PAW, Γ point, dipole correction) then relaxed it for up to 12 steps, towards 0.12 eV/Å. Atoms tagged 0 stayed where the potentials put them, and those tagged 2 moved as one body. The undoped stacks' and crystalline oxides' values were calculated beforehand in the DFT code, with the same PAW files. A threshold shift is the vacuum step of a blank, which is the same stack with a layer of HfO₂, less this stack's.", "check_against_measurements": "This method missed its check: for six elements, differences between mean shifts were 0.32 V off, where 0.25 was allowed and predicting no change gives 0.44. That supports a large change's direction, and not its size. The other quantities are unchecked. No measured shift was compared for Mo. No measured shift was compared for V.", "limits": "There is no silicon channel, gate metal or fixed charge, and the layer was put at the interface by hand. The potentials have no explicit long-range electrostatics. PET-MAD's energies favour large dipoles more than r²SCAN's do, so it probably exaggerates differences between layers. The slab's free faces can set its gap. The melt's height is fixed by an assumed volume for each oxide, which the added thickness mostly repeats.", "note": "This is one small glass. Its step scatters from glass to glass by 0.6 to 1.2 V, depending on the layer, so only the mean of many is a prediction. A state's shares are as the DFT code divides it among the atoms, and another division would give other shares.", "zero_of_the_shifts": "The blank only adds HfO₂ to HfO₂, which should shift nothing, yet its vacuum step lies 0.26 ± 0.05 V from that of the stack with no layer, for an unknown cause. So the zero of these shifts is unsure by about that much, and those from the blank were mostly more negative than the measured ones. This layer's mean shift is negative from the blank and positive from the stack with no layer, so the calculation doesn't show which way it moves a threshold.", "threshold_shift_of_all_cells_V": {"mean": -0.216, "standard_error": 0.086, "cells": 121, "mean_from_the_stack_with_no_layer": 0.033}, "left_out_of_the_mean_because": "the gap was under 0.2 eV", "r2SCAN": {"vacuum_step_hafnia_less_silica_eV": -1.922, "slab_gap_eV": 0.164, "highest_filled_state_shares": {"O": 0.27, "Si": 0.0, "Hf": 0.01, "V": 0.25, "Mo": 0.46}, "lowest_empty_state_shares": {"O": 0.22, "Si": 0.0, "Hf": 0.03, "V": 0.71, "Mo": 0.03}, "threshold_shift_V": 0.953, "largest_force_left_eV_per_angstrom": 0.362, "dopants": {"Mo": {"effective_coordination_number": 3.91, "oxygen_bond_angstrom": 1.796, "share_of_its_oxygens_on_Si": 0.0, "share_of_its_oxygens_on_Hf": 0.38}, "V": {"effective_coordination_number": 4.89, "oxygen_bond_angstrom": 1.83, "share_of_its_oxygens_on_Si": 0.0, "share_of_its_oxygens_on_Hf": 0.73}}, "Si_O_Si_bridges": 47, "oxygens_on_one_Si": 2, "O_O_bonds": 1}, "structure_from_the_learned_potentials": {"cell_angstrom": [10.5, 10.5, 31.0], "elements": "O O O Si O O Si O O Si Si Si O O Si Si O Si O Si O Si Si Si O O Si O Si O O O Si Si O O Si O O Si O O Si O O O O O O O O O O Si O Si Si O O Si O O O O O O O O Si O O O O Hf Hf O O O O O O O O Hf Hf O O Hf O O O Hf O O O O Hf Hf O O O O Hf O Hf O O O Hf O Hf Hf O O O O O Hf Hf Hf O O O Hf Hf O O Hf O Hf O O O Hf O Hf O O O O Hf O Hf O V O O O O O O O O O O O O O O Mo O O O O Mo Mo O Mo Mo O O O V O Mo", "tags": "0110111100111100010000100000110111010111101111010000110011100111100010102121122122212112121111111122221112222122121112211221221112222211211222111111111111111111111111111111111", "positions_angstrom": [[9.99, 1.163, 5.521], [2.662, 0.159, 11.844], [4.116, 8.785, 13.052], [6.334, 0.602, 7.311], [10.13, 8.185, 9.478], [7.57, 5.288, 12.566], [8.104, 3.879, 12.01], [0.45, 9.248, 11.578], [8.33, 4.993, 8.014], [7.31, 4.896, 9.278], [0.057, 1.72, 9.415], [4.155, 8.59, 9.888], [8.348, 9.664, 10.792], [0.695, 2.74, 10.485], [10.016, 8.405, 7.902], [2.273, 7.023, 7.131], [2.165, 5.665, 6.233], [7.452, 6.65, 11.704], [5.89, 4.426, 8.597], [10.462, 2.546, 6.31], [2.137, 4.033, 8.302], [7.879, 7.685, 6.088], [3.285, 4.723, 12.155], [8.198, 4.75, 6.397], [9.816, 9.944, 7.401], [5.176, 10.099, 6.759], [4.969, 8.501, 6.981], [7.59, 0.715, 6.292], [6.037, 1.912, 12.122], [7.16, 6.284, 10.127], [8.616, 7.689, 7.525], [4.982, 3.004, 11.482], [0.585, 4.048, 11.417], [9.582, 8.626, 10.934], [2.608, 6.528, 8.656], [7.825, 3.828, 10.396], [9.007, 10.452, 6.076], [1.782, 4.213, 12.516], [3.352, 4.802, 10.542], [7.773, 0.447, 10.013], [4.426, 3.648, 12.693], [3.49, 7.952, 6.536], [4.578, 7.362, 12.387], [8.889, 7.426, 11.777], [9.023, 1.42, 9.781], [5.143, 0.798, 12.923], [8.546, 9.016, 5.324], [9.704, 3.908, 12.236], [6.987, 0.029, 8.676], [0.841, 7.789, 7.18], [8.214, 6.169, 5.554], [1.482, 3.083, 5.949], [4.22, 7.293, 10.817], [4.193, 10.183, 12.193], [6.249, 7.796, 6.243], [5.566, 3.624, 7.198], [2.216, 5.177, 9.458], [6.21, 7.398, 12.421], [0.99, 0.425, 9.622], [2.477, 4.132, 6.718], [10.492, 2.224, 7.893], [6.67, 1.217, 10.852], [4.852, 9.796, 10.742], [2.588, 9.022, 9.769], [3.663, 6.113, 12.913], [5.664, 2.043, 7.511], [4.088, 3.887, 6.57], [4.992, 8.235, 8.57], [1.668, 9.969, 10.732], [6.736, 4.058, 6.15], [0.817, 5.267, 10.324], [9.41, 3.754, 5.967], [3.561, 0.412, 23.662], [9.124, 0.393, 21.58], [2.148, 5.669, 24.147], [7.686, 2.051, 22.001], [10.225, 9.152, 21.824], [8.769, 2.17, 25.627], [8.771, 9.166, 25.628], [10.221, 2.183, 21.723], [1.033, 0.419, 23.862], [6.284, 3.92, 23.862], [0.711, 9.17, 25.674], [3.867, 7.448, 21.586], [10.065, 0.418, 25.254], [10.449, 0.36, 19.971], [0.31, 5.646, 17.826], [2.149, 9.169, 24.147], [1.402, 8.682, 18.093], [8.77, 5.67, 25.629], [2.428, 3.779, 20.059], [1.135, 2.068, 20.235], [5.086, 2.33, 21.493], [5.148, 7.479, 19.818], [4.9, 4.342, 19.658], [2.426, 9.198, 21.993], [1.146, 9.199, 20.311], [3.561, 7.734, 18.158], [8.812, 7.413, 23.67], [3.519, 9.166, 25.62], [8.813, 0.414, 23.671], [0.711, 2.17, 25.675], [1.109, 5.611, 20.283], [4.964, 9.157, 21.787], [9.015, 3.885, 21.552], [6.285, 0.421, 23.862], [3.56, 3.916, 23.664], [1.032, 3.919, 23.859], [4.812, 7.419, 25.249], [8.118, 1.244, 16.213], [7.401, 9.17, 24.155], [2.147, 2.17, 24.147], [0.101, 7.369, 20.104], [5.959, 2.169, 25.675], [10.213, 5.59, 21.808], [2.621, 7.634, 20.013], [5.046, 6.966, 17.064], [4.812, 0.418, 25.247], [10.065, 3.918, 25.253], [6.472, 5.679, 20.324], [2.452, 0.41, 20.048], [1.034, 7.418, 23.861], [6.286, 7.42, 23.864], [3.792, 3.939, 21.58], [4.812, 3.918, 25.248], [5.959, 5.668, 25.676], [0.016, 7.734, 15.517], [6.419, 9.223, 20.342], [5.302, 0.443, 20.079], [7.399, 2.17, 24.154], [3.518, 2.167, 25.618], [3.52, 5.67, 25.619], [0.712, 5.668, 25.674], [10.065, 7.418, 25.253], [7.756, 7.438, 20.026], [9.15, 7.391, 21.591], [3.562, 7.414, 23.662], [10.366, 3.987, 19.906], [2.845, 5.64, 18.531], [8.81, 3.917, 23.671], [7.4, 5.67, 24.156], [5.959, 9.171, 25.675], [3.812, 0.446, 21.531], [5.417, 1.46, 16.337], [3.733, 4.166, 18.43], [2.445, 7.064, 16.464], [5.502, 5.829, 14.578], [6.801, 9.001, 18.191], [9.346, 7.909, 17.826], [0.134, 3.729, 15.852], [7.48, 6.894, 16.134], [7.709, 5.732, 21.974], [2.735, 0.866, 15.908], [4.974, 5.677, 21.758], [2.416, 5.682, 21.899], [0.873, 2.437, 18.132], [7.056, 5.758, 18.312], [7.295, 2.7, 12.82], [4.597, 4.424, 16.998], [10.361, 3.77, 17.505], [6.883, 3.937, 15.926], [4.011, 9.696, 17.78], [8.647, 3.357, 17.731], [7.342, 3.781, 20.363], [7.096, 2.379, 16.89], [7.676, 7.499, 17.867], [6.494, 2.21, 18.626], [3.889, 0.895, 17.115], [5.97, 5.642, 16.148], [2.499, 2.156, 21.987], [3.499, 2.311, 18.198], [7.684, 9.149, 21.971], [6.575, 1.92, 20.425], [7.687, 0.472, 20.131], [0.763, 7.347, 16.965]]}, "structure_after_r2SCAN": {"cell_angstrom": [10.5, 10.5, 31.0], "elements": "O O O Si O O Si O O Si Si Si O O Si Si O Si O Si O Si Si Si O O Si O Si O O O Si Si O O Si O O Si O O Si O O O O O O O O O O Si O Si Si O O Si O O O O O O O O Si O O O O Hf Hf O O O O O O O O Hf Hf O O Hf O O O Hf O O O O Hf Hf O O O O Hf O Hf O O O Hf O Hf Hf O O O O O Hf Hf Hf O O O Hf Hf O O Hf O Hf O O O Hf O Hf O O O O Hf O Hf O V O O O O O O O O O O O O O O Mo O O O O Mo Mo O Mo Mo O O O V O Mo", "tags": "0110111100111100010000100000110111010111101111010000110011100111100010102121122122212112121111111122221112222122121112211221221112222211211222111111111111111111111111111111111", "positions_angstrom": [[9.99, 1.163, 5.521], [2.682, 0.138, 11.857], [4.152, 8.764, 13.064], [6.334, 0.602, 7.311], [10.149, 8.171, 9.473], [7.606, 5.268, 12.558], [8.124, 3.858, 11.995], [0.459, 9.25, 11.572], [8.33, 4.993, 8.014], [7.31, 4.896, 9.278], [0.086, 1.707, 9.413], [4.174, 8.567, 9.906], [8.355, 9.621, 10.768], [0.727, 2.725, 10.486], [10.016, 8.405, 7.902], [2.273, 7.023, 7.131], [2.165, 5.665, 6.233], [7.491, 6.635, 11.712], [5.89, 4.426, 8.597], [10.462, 2.546, 6.31], [2.137, 4.033, 8.302], [7.879, 7.685, 6.088], [3.331, 4.716, 12.164], [8.198, 4.75, 6.397], [9.816, 9.944, 7.401], [5.176, 10.099, 6.759], [4.969, 8.501, 6.981], [7.59, 0.715, 6.292], [6.06, 1.883, 12.121], [7.171, 6.278, 10.139], [8.616, 7.689, 7.525], [4.984, 2.946, 11.445], [0.616, 4.032, 11.421], [9.603, 8.608, 10.929], [2.608, 6.528, 8.656], [7.833, 3.816, 10.383], [9.007, 10.452, 6.076], [1.816, 4.222, 12.516], [3.372, 4.818, 10.548], [7.796, 0.421, 10.007], [4.458, 3.602, 12.651], [3.49, 7.952, 6.536], [4.642, 7.346, 12.412], [8.93, 7.402, 11.777], [9.058, 1.386, 9.793], [5.165, 0.777, 12.928], [8.546, 9.016, 5.324], [9.727, 3.878, 12.222], [6.987, 0.029, 8.676], [0.841, 7.789, 7.18], [8.214, 6.169, 5.554], [1.482, 3.083, 5.949], [4.267, 7.276, 10.845], [4.213, 10.163, 12.208], [6.249, 7.796, 6.243], [5.566, 3.624, 7.198], [2.231, 5.173, 9.461], [6.268, 7.389, 12.458], [1.034, 0.419, 9.616], [2.477, 4.132, 6.718], [10.492, 2.224, 7.893], [6.705, 1.182, 10.863], [4.869, 9.776, 10.757], [2.605, 8.987, 9.8], [3.811, 6.057, 12.971], [5.664, 2.043, 7.511], [4.088, 3.887, 6.57], [4.992, 8.235, 8.57], [1.689, 9.959, 10.74], [6.736, 4.058, 6.15], [0.832, 5.252, 10.327], [9.41, 3.754, 5.967], [4.712, 0.388, 24.434], [10.22, 0.383, 22.352], [3.3, 5.645, 24.919], [8.797, 1.993, 22.772], [11.34, 9.144, 22.576], [9.92, 2.147, 26.398], [9.922, 9.142, 26.4], [11.349, 2.162, 22.555], [2.184, 0.396, 24.633], [7.436, 3.897, 24.634], [1.862, 9.146, 26.445], [4.93, 7.44, 22.298], [11.216, 0.395, 26.026], [11.531, 0.409, 20.757], [1.538, 5.593, 18.726], [3.3, 9.145, 24.919], [1.896, 9.077, 18.887], [9.921, 5.647, 26.401], [3.556, 3.726, 20.793], [2.219, 2.065, 21.017], [6.186, 2.301, 22.213], [6.289, 7.352, 20.636], [6.062, 4.275, 20.42], [3.553, 9.165, 22.796], [2.237, 9.245, 21.066], [4.876, 7.644, 18.904], [9.964, 7.39, 24.441], [4.67, 9.143, 26.392], [9.964, 0.391, 24.442], [1.862, 2.146, 26.446], [2.191, 5.537, 20.938], [6.096, 9.098, 22.514], [10.141, 3.853, 22.335], [7.436, 0.398, 24.633], [4.711, 3.892, 24.436], [2.183, 3.895, 24.631], [5.964, 7.395, 26.02], [9.214, 1.181, 16.923], [8.552, 9.146, 24.926], [3.298, 2.146, 24.918], [1.291, 7.352, 20.859], [7.11, 2.146, 26.447], [11.335, 5.562, 22.536], [3.832, 7.965, 20.644], [6.334, 6.9, 17.789], [5.963, 0.394, 26.019], [11.216, 3.895, 26.025], [7.607, 5.651, 21.18], [3.556, 0.427, 20.859], [2.185, 7.395, 24.632], [7.437, 7.397, 24.635], [4.912, 3.918, 22.344], [5.964, 3.895, 26.02], [7.11, 5.645, 26.448], [1.186, 8.044, 16.345], [7.585, 9.136, 21.074], [6.436, 0.378, 20.842], [8.55, 2.146, 24.925], [4.669, 2.144, 26.389], [4.671, 5.647, 26.39], [1.864, 5.644, 26.445], [11.216, 7.394, 26.025], [8.858, 7.361, 20.923], [10.3, 7.355, 22.349], [4.713, 7.391, 24.434], [11.462, 3.902, 20.701], [4.057, 5.718, 19.554], [9.961, 3.894, 24.442], [8.551, 5.646, 24.927], [7.11, 9.148, 26.447], [4.954, 0.412, 22.287], [6.538, 1.358, 17.084], [4.828, 4.134, 19.274], [3.396, 7.251, 17.606], [6.033, 5.66, 15.118], [7.854, 8.768, 18.93], [10.21, 7.408, 18.411], [1.404, 3.834, 16.57], [8.382, 6.575, 16.597], [8.854, 5.664, 22.815], [3.847, 0.914, 16.681], [6.09, 5.632, 22.568], [3.538, 5.7, 22.589], [2.022, 2.49, 18.885], [8.114, 5.628, 19.132], [7.308, 2.69, 12.804], [5.474, 4.459, 17.713], [11.548, 3.83, 18.205], [7.748, 3.765, 16.497], [5.037, 9.646, 18.525], [9.793, 3.454, 18.314], [8.486, 3.755, 21.16], [8.275, 2.368, 17.61], [8.461, 7.186, 18.319], [7.654, 2.188, 19.387], [5.019, 0.866, 17.876], [6.75, 5.388, 16.587], [3.622, 2.164, 22.774], [4.703, 2.26, 19.005], [8.811, 9.173, 22.752], [7.69, 1.868, 21.117], [8.82, 0.434, 20.85], [1.636, 7.632, 17.897]]}, "run_times": ["melt and quench of 2 cells with the learned potential PET-MAD, 64 runs (175 atoms): 3,344 to 6,126 s each on 4 vCPUs (AMD EPYC, Intel Xeon).", "r²SCAN relaxation, 128 runs (175 atoms): 108 to 1,922 s each on 16 vCPUs (AMD EPYC, Intel Xeon).", "HSE06 single point, 3 runs (175 atoms): 608 to 1,364 s each on 16 vCPUs (AMD EPYC, Intel Xeon)."]}